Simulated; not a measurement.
{"material": "Cu(111) on C-ended WC(0001) (tungsten carbide structure)", "family": "metal films on conducting carbides and nitrides", "design": {"metal": "Cu(111)", "substrate": "WC(0001):C"}, "interface": "Cu(111) on C-ended WC(0001) (tungsten carbide structure)", "metal_structure": "fcc", "model": "A clean film on a clean face, at 0 K. It is strained to a common cell with at least six of its atoms to a layer, and never to a smaller one or a multiple of that, even where the two lattices match, so it usually meets the face at many different sites. The work of adhesion is the work to part them, or twice the metal's surface energy if that is less. The contact angle follows from it by the Young–Dupré equation.", "method": "r²SCAN+rVV10 with PAW at 450 eV, in the DFT code. The learned potential PET-MAD searched for the face's reconstruction and the film's placing, and DFT relaxed the lowest that it found, with the ceramic's lower half held and the film's outer layers rigid. There is no dipole correction. Each material's crystal and surface energy, and an insulator's band edges, were calculated once beforehand, and aren't among this design's timed runs.", "check_against_measurements": {"summary": "The work of adhesion was compared with published wetting, mostly read at second hand (Samsonov 1980, Xiao 1996, Nicholas 1998, Frage 2002, and others). Nearly all is of liquid drops, whose works were divided by 0.78, the median ratio of the liquids' measured tensions to the calculated surface energies. Only six pairs on these crystals were scored, too few for a verdict. Changes between Ag, Cu, Co and Ni on TiN were 0.89 J/m² off, against 1.68 for predicting none. The one change of substrate was 2.7 J/m² off, against a single doubtful angle for Co on ZrN, so the least change is supported only for a change of metal. On TiN and TiC, Ag, Cu, Co and Sn came out 0.5 to 1.2 J/m² too high. Pairs that reacted in the laboratory or were disputed were left out, though some are allowed here, such as Co on TiC. The angle was not scored, and the height is unchecked. Those six are all on the rock salt structure. Two that were found later, Cu on Mo₂C and Ag on Ti₂SnC, were missed by 0.1 and 0.2 J/m². The second was calculated to wet fully, so its value is just twice silver's surface energy. The other structures are unchecked, as are films of Sb, Bi and compounds.", "properties": {"work of adhesion": {"bar": "missed, with an error in a change of 1.30 J/m² where at most 0.45 was allowed, on 4 independent changes where 8 were needed", "least_change_taken_as_resolved": "1.5 J/m²"}}}, "work_of_adhesion_J_per_m2": 3.71, "work_to_part_J_per_m2": 4.48, "work_to_part_before_sides_relax_J_per_m2": 5.16, "work_to_part_by_PET_MAD_J_per_m2": 4.46, "given_back_as_sides_relax_J_per_m2": {"film": 0.2, "ceramic": 0.48}, "contact_angle_degrees": 0, "metal_surface_energy_J_per_m2": 1.85, "ceramic_surface_energy_mean_of_both_faces_J_per_m2": 5.39, "first_layer_above_highest_ceramic_atom_angstrom": 1.5, "first_layer_to_nearest_ceramic_atom": {"Cu–W": {"least_angstrom": 2.71, "mean_angstrom": 2.93, "film_atoms": 9, "film_atoms_near_the_least": 6, "near_means_within_angstrom": 0.35}, "Cu–C": {"least_angstrom": 1.87, "mean_angstrom": 1.97, "film_atoms": 9, "film_atoms_near_the_least": 9, "near_means_within_angstrom": 0.35}}, "in_the_top_angstrom_of_a_cell_of_the_bare_face": "1 C", "area_angstrom2": 51.2, "film_principal_strains": [0.0181, 0.0181], "angle_as_laid_between_film_shortest_in_plane_bond_and_face_shortest_repeat_degrees": 19.1, "k_mesh": [4, 4, 1], "structure_relaxed_by_PET_MAD": {"cell_angstrom": [[-5.813, -5.035, 0.0], [1.453, -7.552, 0.0], [0.0, 0.0, 25.666]], "elements": ["W", "W", "W", "W", "W", "W", "W", "C", "C", "C", "C", "C", "C", "C", "W", "W", "W", "W", "W", "W", "W", "C", "C", "C", "C", "C", "C", "C", "W", "W", "W", "W", "W", "W", "W", "C", "C", "C", "C", "C", "C", "C", "Cu", "Cu", "Cu", "Cu", "Cu", "Cu", "Cu", "Cu", "Cu", "Cu", "Cu", "Cu", "Cu", "Cu", "Cu", "Cu", "Cu", "Cu", "Cu", "Cu", "Cu", "Cu", "Cu", "Cu", "Cu", "Cu", "Cu", "Cu", "Cu", "Cu", "Cu", "Cu", "Cu", "Cu", "Cu", "Cu"], "positions_angstrom": [[-2.907, -10.07, 5.5], [-4.36, -7.552, 5.5], [-1.454, -7.552, 5.5], [-2.907, -5.035, 5.5], [-0.0, -5.035, 5.5], [-1.454, -2.518, 5.5], [-0.0, -0.0, 5.5], [-2.907, -8.391, 6.859], [-4.36, -5.874, 6.859], [-1.454, -5.874, 6.859], [-2.907, -3.357, 6.859], [-0.0, -3.357, 6.859], [-0.0, -8.391, 6.859], [-4.36, -10.908, 6.859], [-2.907, -10.069, 8.296], [-4.36, -7.552, 8.296], [-1.453, -7.552, 8.296], [-2.907, -5.034, 8.296], [0.0, -5.034, 8.296], [-1.453, -2.517, 8.296], [0.0, 0.0, 8.296], [-2.896, -8.394, 9.682], [-4.361, -5.872, 9.674], [-1.452, -5.875, 9.674], [-2.904, -3.354, 9.674], [0.001, -3.346, 9.682], [0.001, -8.39, 9.704], [-4.366, -10.913, 9.682], [-2.922, -10.085, 11.163], [-4.336, -7.558, 11.163], [-1.446, -7.555, 11.208], [-2.905, -5.033, 11.173], [-0.004, -5.011, 11.163], [-1.45, -2.51, 11.208], [1.449, -7.553, 11.207], [-2.893, -8.446, 12.455], [-4.339, -5.917, 12.389], [-1.421, -5.833, 12.391], [-2.951, -3.348, 12.39], [0.049, -3.317, 12.457], [0.001, -8.391, 12.484], [-4.413, -10.887, 12.456], [-1.964, -6.106, 14.186], [-2.456, -3.686, 14.188], [-1.468, -8.461, 13.936], [0.007, -4.695, 13.872], [-0.662, -2.079, 13.936], [0.67, -7.086, 13.932], [-4.071, -7.738, 13.875], [-4.312, -5.324, 14.188], [-3.207, -10.231, 13.874], [-2.486, -7.57, 16.07], [-2.913, -5.039, 16.177], [-1.94, -10.026, 16.072], [-0.449, -5.902, 16.073], [-0.933, -3.402, 16.072], [-0.005, -8.393, 16.031], [-4.366, -9.234, 15.985], [-4.893, -6.739, 16.072], [-3.864, -11.694, 16.072], [-2.91, -8.952, 18.11], [-3.395, -6.435, 18.11], [-3.879, -3.918, 18.11], [-0.973, -7.274, 18.11], [-1.457, -4.757, 18.11], [-1.942, -2.239, 18.11], [0.965, -5.596, 18.11], [0.481, -3.078, 18.11], [-0.004, -0.561, 18.11], [-1.942, -6.155, 20.166], [-2.426, -3.638, 20.166], [-1.457, -8.672, 20.166], [-0.004, -4.477, 20.166], [-0.488, -1.96, 20.166], [0.481, -6.994, 20.166], [-3.879, -7.833, 20.166], [-4.364, -5.316, 20.166], [-3.395, -10.351, 20.166]]}, "structure_relaxed_by_DFT": {"cell_angstrom": [[-5.813, -5.035, 0.0], [1.453, -7.552, 0.0], [0.0, 0.0, 25.666]], "elements": ["W", "W", "W", "W", "W", "W", "W", "C", "C", "C", "C", "C", "C", "C", "W", "W", "W", "W", "W", "W", "W", "C", "C", "C", "C", "C", "C", "C", "W", "W", "W", "W", "W", "W", "W", "C", "C", "C", "C", "C", "C", "C", "Cu", "Cu", "Cu", "Cu", "Cu", "Cu", "Cu", "Cu", "Cu", "Cu", "Cu", "Cu", "Cu", "Cu", "Cu", "Cu", "Cu", "Cu", "Cu", "Cu", "Cu", "Cu", "Cu", "Cu", "Cu", "Cu", "Cu", "Cu", "Cu", "Cu", "Cu", "Cu", "Cu", "Cu", "Cu", "Cu"], "positions_angstrom": [[-2.907, -10.07, 5.5], [-4.36, -7.552, 5.5], [-1.454, -7.552, 5.5], [-2.907, -5.035, 5.5], [-0.0, -5.035, 5.5], [-1.454, -2.518, 5.5], [-0.0, -0.0, 5.5], [-2.907, -8.391, 6.859], [-4.36, -5.874, 6.859], [-1.454, -5.874, 6.859], [-2.907, -3.357, 6.859], [-0.0, -3.357, 6.859], [-0.0, -8.391, 6.859], [-4.36, -10.908, 6.859], [-2.907, -10.069, 8.296], [-4.36, -7.552, 8.296], [-1.453, -7.552, 8.296], [-2.907, -5.034, 8.296], [0.0, -5.034, 8.296], [-1.453, -2.517, 8.296], [0.0, 0.0, 8.296], [-2.896, -8.392, 9.666], [-4.361, -5.871, 9.668], [-1.454, -5.876, 9.669], [-2.903, -3.355, 9.668], [-0.003, -3.347, 9.666], [-0.0, -8.39, 9.684], [-4.366, -10.915, 9.666], [-2.928, -10.074, 11.132], [-4.345, -7.567, 11.132], [-1.448, -7.557, 11.176], [-2.907, -5.034, 11.187], [0.006, -5.014, 11.131], [-1.45, -2.51, 11.176], [1.446, -7.552, 11.174], [-2.907, -8.435, 12.397], [-4.352, -5.948, 12.339], [-1.393, -5.827, 12.341], [-2.976, -3.325, 12.341], [0.039, -3.336, 12.398], [0.002, -8.391, 12.418], [-4.398, -10.887, 12.396], [-2.015, -6.164, 14.078], [-2.378, -3.718, 14.074], [-1.459, -8.512, 13.853], [0.015, -4.703, 13.822], [-0.626, -2.052, 13.856], [0.637, -7.077, 13.857], [-4.075, -7.738, 13.826], [-4.314, -5.248, 14.078], [-3.204, -10.232, 13.824], [-2.482, -7.593, 15.978], [-2.908, -5.043, 16.072], [-1.914, -10.055, 15.964], [-0.473, -5.914, 15.967], [-0.91, -3.4, 15.976], [-0.004, -8.4, 15.94], [-4.359, -9.24, 15.902], [-4.88, -6.713, 15.964], [-3.876, -11.69, 15.978], [-2.907, -8.953, 18.0], [-3.392, -6.435, 18.0], [-3.876, -3.918, 18.0], [-0.97, -7.274, 18.0], [-1.454, -4.757, 18.0], [-1.939, -2.24, 18.0], [0.968, -5.596, 18.0], [0.484, -3.079, 18.0], [-0.001, -0.562, 18.0], [-1.938, -6.156, 20.056], [-2.423, -3.638, 20.056], [-1.454, -8.673, 20.056], [-0.001, -4.478, 20.056], [-0.485, -1.96, 20.056], [0.484, -6.995, 20.056], [-3.876, -7.834, 20.056], [-4.361, -5.317, 20.056], [-3.392, -10.351, 20.056]]}, "work_of_adhesion_is_capped": "The calculated work to part is larger than the metal's own work of cohesion, so the work of adhesion is the latter. The work to part is the interface's, and a margin of under about 0.1 J/m² doesn't settle which would break first.", "run_times": ["search of a film's placings with PET-MAD (78 atoms): 79 s on 16 vCPUs (AMD EPYC).", "r²SCAN+rVV10 relaxation of a slab, 5 runs (36 to 78 atoms): 59 to 308 s each on 16 vCPUs (AMD EPYC, Intel Xeon)."]}